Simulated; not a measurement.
{"title": "HBr breaking the Si–Si back bond of (*Si)₂SiBr₂, on Si(100)-(2×1), with one Br on each dimer atom (after 1 HBr)", "sort": "cleavage of a back bond", "process": "chemical etching, by neutral molecules or atoms in a vacuum, with no ions, light or solvent", "equation": "(*Si)₂SiBr₂ + HBr(g) → (*Si)SiBr₃ + *SiH", "notation": "A star marks an atom that is bound to the rest of the solid, a dot a dangling bond, and (g) one molecule or atom in the gas.", "surface": "Si(100)-(2×1), with one Br on each dimer atom. The surface had already been through (*Si)₂(*SiBr)SiBr + HBr(g) → (*Si)₂SiBr₂ + *SiHBr. Each earlier step gave the lowest such product that a search found, whatever its barrier.", "molecules": ["HBr, hydrogen bromide"], "series": [{"series": "A molecule breaks one of a surface atom's bonds (the etchant: HBr; the proton's relay: none; the atom's end groups: Br₂; the atom's bonds to the solid: 2; the earlier steps: 1 × HBr; the kind of bond: one to the solid)", "what_changes": "the surface and its site, and where an atom has unlike bonds the one that breaks", "here": "Si(100)-(2×1), with one Br on each dimer atom; site 1; (*Si)₂SiBr₂; bond to *Si (a back bond)"}, {"series": "A molecule breaks one of a surface atom's bonds (the etchant: HBr; the proton's relay: none; the surface: Si(100)-(2×1), with one Br on each dimer atom; the site: 1; the atom's end groups at first: Br; the kind of bond: one to the solid; the earlier steps' gas: HBr)", "what_changes": "the number of earlier steps on that atom, and where an atom has unlike bonds the one that breaks", "here": "1, (*Si)₂SiBr₂, bond to *Si (a back bond)"}, {"series": "A molecule breaks one of a surface atom's bonds (the etchant: HX; the proton's relay: none; the surface: Si(100)-(2×1), with one X on each dimer atom; the site: 1; the bond: to *Si (a back bond); the atom's end groups: X₂; the atom's bonds to the solid: 2; the earlier steps: 1 × HX)", "what_changes": "the halogen X", "here": "Br"}], "method": {"slab": "The slab was cut from the bulk crystal, with 7 atomic layers and an H-capped back. The lowest 2 layers and their H are held. For this record DFT relaxed all but the 32 held atoms of the slab's 82 (Si₅₆H₁₇Br₉), in a periodic cell of 10.87 by 10.87 Å at 90° (1.18 nm²) that is 27.5 Å high.", "dft": "Plane-wave PAW DFT, with a cutoff of 510 eV (around which the plane waves fade out), a 2×2 mesh of k-points shifted from Γ by 0.5 and 0.5 of a step, Gaussian smearing of 0.01 eV and a dipole correction. Each gas is one molecule in a box, at the same cutoff. Structures were converged on r²SCAN+rVV10's own forces, to 0.03 eV/Å unless a doubt says otherwise, by our optimiser, in which a learned potential only chooses the next point. Each energy is then a single point with a search for lower electronic states, magnetic ones included. The values in HSE06-D3(BJ), rev-vdW-DF2, RPBE and ωB97M-V are such single points on r²SCAN+rVV10's structures, and not those methods' own minima or saddles. RPBE has no dispersion term, so can put a state that dispersion binds, as it does a large adsorbed molecule, far too high.", "search": "Paths were searched with the potential PET-MAD (PET-MAD-S 1.6, learned from r²SCAN without spin), with D3(BJ) added. From 2 choices of reacting atoms it relaxed 96 poses with the bonds half made, tried to climb from 2 of them to saddles, and drove the bonds from 10 other starts, and found 6 paths, repeats included. 3 of the lowest paths were then tried in DFT. The record gives one that runs downhill from the gas if there is one, and otherwise the lowest, preferring those without side reactions. Each saddle has a negative curvature in DFT, and was followed down on both sides. A lower path, or another reaction altogether, may exist. Any barrier between the gas and the path's start wasn't searched for in DFT. Beside those counts, a second search from 23 new starts, with another learned potential, offered DFT two further paths. The path that is given came from it. The lowest product was also sought by a second search, from new starts. DFT also relaxed another form of the surface before the step, which was built by exchanging the places of unlike groups on one or two atoms.", "zero_point_terms": "They are harmonic, from the vibrations of 10 atoms at and around the reacting bonds, with all the others held.", "warnings": "The optimiser's points go through the program's interface for dynamics, which can warn of a trajectory's energy whenever the search jumps to an unrelated structure. A real change of electronic state at a given structure shows against its single point, and is then listed as a doubt."}, "known_errors": ["Where 17 saddles from the same search were set against experiments, mostly for small molecules on silicon and metals, r²SCAN+rVV10's energy from the gas was off by 0.38 eV on average (70% of their mean size), and too low in 16. Against seven measured activation energies of eliminations from silanes, halodisilanes and germanes in the gas, r²SCAN+rVV10 with zero-point terms was off by 0.18 eV on average (8%), and missed our mark on the changes between like reactions (0.28 eV off, or about 100% of their mean size). On those molecules ωB97M-V (7%) and CCSD(T) (5%) met our marks. The highest step of one atom's removal didn't predict the measured activation energies of eight whole etches of Si and SiO₂, and missed our mark. Three of those, all by halogens or their atoms, had a stage for which no path to a stable product was found, and the other five were off by 0.8 eV on average (about 80%).", "In a random 44 steps with a whole barrier, a harder search from another seed moved that by a mean 0.04 eV (3%), and lowered no highest saddle by over 0.05 eV, but in two it found only a barrier 0.3 or 0.5 eV (5 or 48%) higher. Of eight with a partial or stray path, it lowered one by 1.05 eV (75% of those barriers' mean). Of 11 with no barrier, it gave a saddle in one. ", "Energies are electronic ones, extrapolated to no smearing, with no zero-point, thermal or entropy terms and no spin–orbit coupling. They hold for this slab and coverage, and the slab's size wasn't varied for this case.", "A surface that earlier steps prepared may not be in its lowest form. "], "doubts": ["Some of these results are doubtful; see the notes after them."], "reacting_bonds": {"mechanism_searched": "The reacting Si atom gains Br, and the Si atom from which it parts gains H.", "site_and_mechanism": "directly", "bonds_to_form": ["Si49–Br83", "Si48–H84"], "bonds_to_break": ["Br83–H84", "Si49–Si48"]}, "outcome": "One saddle was found on the path.", "values": [{"quantity": "barrier", "definition": "The energy of the saddle less that of the path's start.", "eV": {"r²SCAN+rVV10": 1.87, "HSE06-D3(BJ)": 1.9, "rev-vdW-DF2": 1.76, "RPBE": 2.45, "ωB97M-V": 2.04}, "agreement": "The slab's 4 methods with dispersion span 0.28 eV, or 15% of r²SCAN+rVV10's value.", "zero_point_term_to_add_eV": {"r²SCAN+rVV10": -0.03}}, {"quantity": "saddle's energy from the gas", "definition": "The energy of the saddle less that of the reactants apart. It's negative where the saddle lies below the gas's level.", "eV": {"r²SCAN+rVV10": 1.63, "HSE06-D3(BJ)": 1.62, "rev-vdW-DF2": 1.54, "RPBE": 2.51, "ωB97M-V": 1.81}, "agreement": "The slab's 4 methods with dispersion agree on the sign, and span 0.27 eV, or 17% of r²SCAN+rVV10's value. RPBE, without dispersion, has the same sign as r²SCAN+rVV10.", "zero_point_term_to_add_eV": {"r²SCAN+rVV10": -0.01}}, {"quantity": "reverse barrier", "definition": "The energy of the saddle less that of the path's end.", "eV": {"r²SCAN+rVV10": 1.87, "HSE06-D3(BJ)": 1.88, "rev-vdW-DF2": 1.67, "RPBE": 1.78, "ωB97M-V": 2.32}, "agreement": "The slab's 4 methods with dispersion span 0.65 eV, or 35% of r²SCAN+rVV10's value.", "zero_point_term_to_add_eV": {"r²SCAN+rVV10": -0.09}}, {"quantity": "largest rise", "definition": "Each method's own largest rise from one state to a later one, between the reactants and the products, among the states that it calculated. In r²SCAN+rVV10 it's from the path's start to the saddle.", "eV": {"r²SCAN+rVV10": 1.87, "HSE06-D3(BJ)": 1.9, "rev-vdW-DF2": 1.76, "RPBE": 2.51, "ωB97M-V": 2.04}, "agreement": "The slab's 4 methods with dispersion span 0.28 eV, or 15% of r²SCAN+rVV10's value.", "zero_point_term_to_add_eV": {"r²SCAN+rVV10": -0.03}}, {"quantity": "adsorption energy", "definition": "The energy of the path's start less that of the reactants apart. It's negative where the gas binds, before it reacts. Only places near the reacting sites were searched.", "eV": {"r²SCAN+rVV10": -0.24, "HSE06-D3(BJ)": -0.27, "rev-vdW-DF2": -0.22, "RPBE": 0.06, "ωB97M-V": -0.24}, "agreement": "The slab's 4 methods with dispersion agree on the sign, and span 0.05 eV, or 21% of r²SCAN+rVV10's value. RPBE, without dispersion, has the opposite sign to r²SCAN+rVV10.", "zero_point_term_to_add_eV": {"r²SCAN+rVV10": 0.02}}, {"quantity": "reaction energy"}, {"quantity": "reaction energy, from a lower form of the surface"}], "rate_constants": {"about": "log₁₀ of rates in s⁻¹ over one saddle at one site, by harmonic transition-state theory. Each takes its method's energies, and r²SCAN+rVV10's quantum vibrations of the atoms that the zero-point terms cover, with those under 50 cm⁻¹ raised to that. The spread is that of the methods with dispersion. It isn't the whole error, since tunnelling, other paths, anharmonic motion and the other atoms' entropy are left out. None is given where a barrier is too low for the theory, or from a molecule that the method binds by under 3kT. They haven't been checked against measurements, and aren't rates of growth or etching.", "tables": [{"of": "From the gas over the saddle. It's for a free site and an ideal gas at 1 Torr, and holds while adsorbed molecules mostly desorb again. None is given where they would mostly fill the site.", "rates": [{"celsius": 25, "log10_per_second": {"r²SCAN+rVV10": -25.3, "HSE06-D3(BJ)": -25.2, "rev-vdW-DF2": -23.9, "RPBE": -40.2, "ωB97M-V": -28.3}, "spread_in_decades": 4.4}, {"celsius": 250, "log10_per_second": {"r²SCAN+rVV10": -13.5, "HSE06-D3(BJ)": -13.4, "rev-vdW-DF2": -12.7, "RPBE": -22.0, "ωB97M-V": -15.2}, "spread_in_decades": 2.5}, {"celsius": 600, "log10_per_second": {"r²SCAN+rVV10": -7.1, "HSE06-D3(BJ)": -7.1, "rev-vdW-DF2": -6.6, "RPBE": -12.2, "ωB97M-V": -8.1}, "spread_in_decades": 1.5}]}, {"of": "From the path's start over the saddle. The molecule can desorb instead, so this doesn't rank gases by how readily they react.", "rates": [{"celsius": 25, "log10_per_second": {"r²SCAN+rVV10": -19.7, "HSE06-D3(BJ)": -20.1, "rev-vdW-DF2": -17.8, "RPBE": null, "ωB97M-V": -22.6}, "spread_in_decades": 4.8}, {"celsius": 250, "log10_per_second": {"r²SCAN+rVV10": -6.5, "HSE06-D3(BJ)": -6.7, "rev-vdW-DF2": -5.4, "RPBE": null, "ωB97M-V": -8.1}, "spread_in_decades": 2.7}, {"celsius": 600, "log10_per_second": {"r²SCAN+rVV10": null, "HSE06-D3(BJ)": 0.4, "rev-vdW-DF2": null, "RPBE": null, "ωB97M-V": null}}]}, {"of": "Backwards from the path's end over the saddle.", "rates": [{"celsius": 25, "log10_per_second": {"r²SCAN+rVV10": -17.5, "HSE06-D3(BJ)": -17.6, "rev-vdW-DF2": -14.1, "RPBE": -16.0, "ωB97M-V": -25.0}, "spread_in_decades": 10.9}, {"celsius": 250, "log10_per_second": {"r²SCAN+rVV10": -4.4, "HSE06-D3(BJ)": -4.4, "rev-vdW-DF2": -2.4, "RPBE": -3.5, "ωB97M-V": -8.7}, "spread_in_decades": 6.3}, {"celsius": 600, "log10_per_second": {"r²SCAN+rVV10": 2.7, "HSE06-D3(BJ)": 2.7, "rev-vdW-DF2": 3.8, "RPBE": 3.2, "ωB97M-V": 0.1}, "spread_in_decades": 3.7}]}]}, "notes": ["A separate search over sites and conformers found no product of this equation alone that lies more than 0.05 eV below this path's."], "states": {"about": "All of these are r²SCAN+rVV10's, unless a key names another method. An atom's number is its place in the cell, and a bonded neighbour is any atom within about 1.3 times the sum of the covalent radii, which at a saddle can be a mere contact. Energies count from the surface before the step, with any arriving gas far away. An imaginary wavenumber is from DFT's curvature along a direction that the optimiser's model gave, so its size is a lower limit. Stiff vibrations are the harmonic ones above 1300 cm⁻¹, of the atoms around the reacting bonds alone. Bader's charges are left out where their basins were doubtful, and on a slab with covalent bonds between like atoms, where their signs can mislead. Löwdin's are on another scale, and are too positive by the electrons that their orbitals miss, as their mean shows. A slab's gap and edges are those of the whole thin slab at its k-points, surface states and underside included, so they aren't the material's own. Those points omit Γ, so they can overstate even the slab's gap, and serve only to compare states. Where a molecule has no bound empty level, its LUMO is a state of its box. The dipole is the whole cell's, and is positive where its positive end is on top.", "in_order": [{"state": "the surface before the step", "is": "a minimum", "lengths_Å": {"Si49–Si48": 2.36}, "bonded_neighbours_Å": {"Si48": "Si49 2.36, Si56 2.36, Si36 2.37, Si33 2.38", "Si49": "Br81 2.25, Br73 2.25, Si48 2.36, Si41 2.38"}, "loewdin_charges_e": {"Si48": -0.01, "Si49": 0.49, "mean of all atoms": 0.04}, "gap_eV": {"r²SCAN+rVV10": 1.52, "HSE06-D3(BJ)": 1.97}, "band_edges_from_the_vacuum_eV": {"r²SCAN+rVV10": {"highest_filled": -5.93, "lowest_empty": -4.42}, "HSE06-D3(BJ)": {"highest_filled": -6.24, "lowest_empty": -4.28}}, "dipole_e_Å": -0.49}, {"state": "the arriving gas", "is": "a molecule of HBr", "lengths_Å": {"Br83–H84": 1.42}, "stiff_vibrations_per_cm": [2637], "bonded_neighbours_Å": {"Br83": "H84 1.42", "H84": "Br83 1.42"}, "loewdin_charges_e": {"Br83": -0.14, "H84": 0.22, "mean of all atoms": 0.04}, "homo_lumo_gap_eV": {"r²SCAN+rVV10": 6.8, "HSE06-D3(BJ)": 7.31}}, {"state": "the path's start", "is": "a minimum", "energy_eV": -0.24, "lengths_Å": {"Si49–Br83": 5.3, "Si48–H84": 4.98, "Br83–H84": 1.43, "Si49–Si48": 2.36}, "stiff_vibrations_per_cm": [2523], "bonded_neighbours_Å": {"Si48": "Si49 2.36, Si56 2.36, Si36 2.37, Si33 2.38", "Si49": "Br73 2.25, Br81 2.26, Si48 2.36, Si41 2.38", "Br83": "H84 1.43", "H84": "Br83 1.43"}, "loewdin_charges_e": {"Si48": -0.01, "Si49": 0.49, "Br83": -0.15, "H84": 0.19, "mean of all atoms": 0.04}, "gap_eV": {"r²SCAN+rVV10": 1.52, "HSE06-D3(BJ)": 1.97}, "dipole_e_Å": -0.64}, {"state": "the saddle", "is": "a saddle", "energy_eV": 1.63, "lengths_Å": {"Si49–Br83": 3.34, "Si48–H84": 1.72, "Br83–H84": 1.97, "Si49–Si48": 2.86}, "angles_deg": {"H84–Br83–Si49": 23, "Si48–Si49–Br83": 60, "Br83–H84–Si48": 116, "Si49–Si48–H84": 33}, "imaginary_wavenumber_per_cm": 472, "stiff_vibrations_per_cm": [1422], "bonded_neighbours_Å": {"Si48": "H84 1.72, Si56 2.38, Si33 2.38, Si36 2.39, Si49 2.86", "Si49": "H84 1.70, Br81 2.21, Br73 2.23, Si41 2.35, Si48 2.86", "Br83": "Si45 2.83", "H84": "Si49 1.70, Si48 1.72"}, "loewdin_charges_e": {"Si48": 0.19, "Si49": 0.59, "Br83": -0.32, "H84": 0.01, "mean of all atoms": 0.04}, "gap_eV": {"r²SCAN+rVV10": 1.39, "HSE06-D3(BJ)": 1.84}, "dipole_e_Å": -0.48, "other_bonds_since_the_reactants": "Si45–Br83 formed"}, {"state": "the path's end", "is": "a minimum", "energy_eV": -0.25, "lengths_Å": {"Si49–Br83": 2.21, "Si48–H84": 1.48, "Br83–H84": 2.75, "Si49–Si48": 3.91}, "stiff_vibrations_per_cm": [2185], "bonded_neighbours_Å": {"Si48": "H84 1.48, Si36 2.33, Si33 2.33, Si56 2.34", "Si49": "Br73 2.20, Br81 2.21, Br83 2.21, Si41 2.39", "Br83": "Si49 2.21", "H84": "Si48 1.48"}, "loewdin_charges_e": {"Si48": 0.14, "Si49": 0.65, "Br83": -0.1, "H84": -0.09, "mean of all atoms": 0.04}, "gap_eV": {"r²SCAN+rVV10": 1.62, "HSE06-D3(BJ)": 2.07}, "dipole_e_Å": -0.44}]}, "structures": {"about": "Positions in Å of the reacting groups and the atoms that hold them, with the vacuum along +z. The minima and saddles are r²SCAN+rVV10's. The slab is periodic in its plane, so two bonded atoms may be printed a cell apart.", "the path's start": "Si33 -0.01 5.46 12.50; Si36 2.74 2.75 12.32; Si41 4.17 6.69 13.75; Si45 -1.42 6.92 13.76; Si48 1.38 4.03 13.79; Si49 2.80 5.33 15.15; Si56 0.46 2.19 14.96; Br73 1.72 7.13 15.97; Br81 2.95 4.40 17.21; Br83 0.13 5.61 19.72; H84 0.91 5.44 18.54", "the saddle": "Si33 -0.05 5.46 12.51; Si36 2.76 2.76 12.30; Si41 4.20 6.76 13.69; Si45 -1.42 6.81 13.94; Si48 1.32 3.97 13.76; Si49 2.96 5.68 15.36; Si56 0.52 2.11 15.01; Br73 2.32 7.68 16.12; Br81 3.18 4.75 17.36; Br83 -0.29 5.33 16.07; H84 1.41 5.04 15.10", "the path's end": "Si33 -0.03 5.47 12.39; Si36 2.72 2.66 12.17; Si41 4.19 6.83 13.95; Si45 -1.37 6.89 13.73; Si48 1.39 4.01 13.53; Si49 3.16 6.42 16.07; Si56 0.48 2.31 14.85; Br73 2.94 8.52 16.67; Br81 4.33 5.43 17.65; Br83 1.12 5.60 16.31; H84 2.50 4.85 14.05"}, "notes_on_the_results": {"doubts": ["The layer is crowded, with a Br of the reacting atom 3.08 Å from another atom's, and the energies include that strain or its relief.", "Another proposed path, which might be lower, came to nothing in DFT. It reacted in another way first."]}, "run_times": ["search for the lowest product with the learned potential PET-MAD and D3(BJ), 2 runs (82 to 84 atoms): 134 to 270 s each on 16 vCPUs (AMD EPYC, Intel Xeon).", "r²SCAN+rVV10 relaxation, with the learned potential PET-MAD choosing the steps, 10 runs (80 to 84 atoms): 28 to 80 s each on 16 vCPUs (AMD EPYC, AMD EPYC 9755, Intel Xeon).", "r²SCAN+rVV10 single point, with a search for lower electronic states, 13 runs (80 to 84 atoms): 45 to 132 s each on 16 vCPUs (AMD EPYC, AMD EPYC 9755, Intel Xeon).", "r²SCAN+rVV10 relaxation of a molecule in the DFT code, with the learned potential PET-MAD choosing the steps (2 atoms): 11 s on 8 vCPUs (AMD EPYC).", "r²SCAN+rVV10 single point of a molecule in the DFT code, with a search for lower electronic states (2 atoms): 13 s on 8 vCPUs (AMD EPYC).", "relaxations with the learned potential PET-MAD and D3(BJ) (82 atoms): 184 s on 8 vCPUs (AMD EPYC).", "search for the step's paths with the learned potential PET-MAD and D3(BJ) (84 atoms): 1,041 s on 16 vCPUs (AMD EPYC).", "starts for a second search with the learned potential PET-MAD and D3(BJ) (84 atoms): 133 s on 8 vCPUs (Intel Xeon).", "searches for saddles and their ends with a learned potential, and not DFT (84 atoms): 40 s on one shared H100.", "single points on a second search's paths with the learned potential PET-MAD and D3(BJ) (84 atoms): 54 s on 4 vCPUs (Intel Xeon).", "r²SCAN+rVV10 search for saddles and their ends in the DFT code, with the learned potential PET-MAD choosing the steps (84 atoms): 1,428 s on 16 vCPUs (Intel Xeon).", "first guesses at the step's saddles with the learned potential PET-MAD and D3(BJ) (84 atoms): 222 s on 16 vCPUs (AMD EPYC).", "relaxations with a learned potential, and not DFT (84 atoms): 61 s on one shared H100.", "checks of the proposed structures with the learned potential PET-MAD and D3(BJ) (84 atoms): 18 s on 8 vCPUs (AMD EPYC).", "rev-vdW-DF2 single point of a molecule in the DFT code, with a search for lower electronic states (2 atoms): 11 s on 8 vCPUs (AMD EPYC).", "RPBE single point of a molecule in the DFT code, with a search for lower electronic states (2 atoms): 6 s on 8 vCPUs (AMD EPYC).", "HSE06-D3(BJ) single point of a molecule in the DFT code, with a search for lower electronic states (2 atoms): 15 s on 8 vCPUs (AMD EPYC).", "ωB97M-V single point of a molecule in the DFT code, with a search for lower electronic states (2 atoms): 37 s on 8 vCPUs (AMD EPYC).", "rev-vdW-DF2 single point, with a search for lower electronic states, 2 runs (82 atoms): 55 to 89 s each on 16 vCPUs (Intel Xeon, Intel Xeon 6975P-C).", "RPBE single point, with a search for lower electronic states, 2 runs (82 atoms): 48 to 55 s each on 16 vCPUs (Intel Xeon, Intel Xeon 6975P-C).", "HSE06-D3(BJ) single point, with a search for lower electronic states (82 atoms): 14 s on one H200.", "ωB97M-V single point, with a search for lower electronic states (82 atoms): 32 s on one H200.", "rev-vdW-DF2 single points on 3 structures in the DFT code, with a search for lower electronic states (84 atoms): 200 s on 16 vCPUs (AMD EPYC).", "RPBE single points on 3 structures in the DFT code, with a search for lower electronic states (84 atoms): 107 s on 16 vCPUs (AMD EPYC).", "HSE06-D3(BJ) single points on 3 structures in the DFT code, with a search for lower electronic states (84 atoms): 37 s on one H200.", "ωB97M-V single points on 3 structures in the DFT code, with a search for lower electronic states (84 atoms): 100 s on one H100.", "r²SCAN+rVV10 force constants by finite differences in the DFT code, 4 runs (82 to 84 atoms): 361 to 867 s each on 16 vCPUs (AMD EPYC, Intel Xeon).", "r²SCAN+rVV10 force constants by finite differences in the DFT code (2 atoms): 19 s on 8 vCPUs (AMD EPYC).", "HSE06-D3(BJ) single point, with a search for lower electronic states (82 atoms): 14 s on one H100.", "ωB97M-V single point, with a search for lower electronic states (82 atoms): 35 s on one H100."]}